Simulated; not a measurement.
{"formula": "MgZn7Se8", "space_group": "F-43m", "property": "point defect", "of": {"defect": "Hf on Mg's site"}, "method": {"name": "r²SCAN supercell at one k-point, searched from several starting structures in PBEsol, corrected for its size, and set against HSE06's band edges, with the energies of the states that are stable or nearly so from a larger supercell of 128 atoms", "program": "VASP 6.6.1, with our DFT code for the band edges and the permittivity, and pydefect 0.10.1 for the correction", "known_error": "Twenty-nine levels of Ti to Cu, nearly all in tetrahedral semiconductors, were 0.2 eV from measured ones on average, but both in gaps of over 3.5 eV were 0.8 too high; formation energies were 0.5 eV off for Schottky and Frenkel pairs, nearly all in halides, and a like calculation of neutral oxygen vacancies was 0.8 eV off; those tests had no larger supercell and no 4d or 5d guest."}, "notes": ["Where Hf has a partly filled d or f shell, its levels are less sure, since r²SCAN misplaces such a shell.", "Each charge's spin was chosen at a k-point that splits degenerate levels, and in PBEsol unless another came close there, so a higher one may be the true one. Only the nearest neighbours are listed, so longer bonds may be left out. HSE06 often makes so wide a gap too narrow, by a few tenths of an eV or, in the widest, by over 2 eV, so levels may lie further from one edge or both than is given, and one just inside the true gap may be missed. The edges' error also passes into the formation energies of charged states, and of those with a shallow or localised carrier.", "Spin–orbit coupling is left out, though it is strong in the 5d shell of Hf, so any level or spin that involves that shell is less sure.", "The remaining notes are on the crystal's structure and ground state.", "The gap in r²SCAN is typically 20 to 30% too narrow, by our tests."], "caution": "Some of these results are doubtful; see the notes after them.", "structure": {"cell": {"a": 11.402}, "sites": [["Mg", "4a", 0, 0, 0], ["Zn", "4b", 0.5, 0.5, 0.5], ["Zn", "24g", 0, 0.25, 0.25], ["Se", "16e", 0.128, 0.128, 0.128], ["Se", "16e", 0.6251, 0.6251, 0.6251]], "relaxed_in": "r²SCAN", "starting_structure": "an ordered model of a disordered alloy, made by putting other elements into a structure from the Materials Project or the Crystallography Open Database and relaxing it with the learned potential PET-OMat"}, "values": {"host_band_gap_eV": 2.49, "stable_charges": [2, 1, 0], "further_charges_may_be_stable": true, "transition_levels": [{"charges": "+2/+1", "above_valence_band_eV": 1.72, "below_conduction_band_eV": 0.77, "kind": "electron localised at the defect"}, {"charges": "+1/0", "above_valence_band_eV": null, "below_conduction_band_eV": null}], "formation_energy_with_fermi_level_at_valence_band_top_eV": {"+2": -1.44, "+1": 0.28, "0": null}, "formation_energy_with_fermi_level_in_mid_gap_eV": 1.05, "growth_for_these_energies": {"favours_the_defect": "most", "chemical_potentials_from_elements_at_0_K_eV": {"Hf": -1.28, "Mg": -1.25}, "in_equilibrium_with": ["the phases into which the crystal would decompose, in its place", "solid MgSe from the Materials Project", "solid ZnSe from the Materials Project", "solid HfSe₂ from the Materials Project", "solid Hf₅Zn₃₉ (structure by analogy)"]}, "unpaired_electrons": {"+2": 0, "+1": 1}, "capture_of_a_carrier": {"charge_before": 1, "captures": "hole", "zero_phonon_line_eV": 1.72, "relaxation_energy_eV": 0.25, "mean_phonon_energy_meV": 25, "huang_rhys_factor": 9.9, "classical_barrier_to_nonradiative_capture_eV": 2.19, "emission_peak_if_radiative_eV": 1.47, "emission_width_at_300_K_eV": 0.28}}, "ground_state": {"method": "r²SCAN", "program": "our DFT code", "energy_above_hull_meV_per_atom": 9, "magnetic_order": "none"}, "notes_on_the_results": {"notes": ["Charges from +2 to −2 were calculated, in a supercell of 64 atoms whose images lie 11.4 Å apart. There, at one mean-value k-point, away from Γ, VASP relaxed 21 defect structures with PBEsol, and then, with r²SCAN, the best at each charge that the defect held. A relaxation stops, often at its first step in the second functional, once it is predicted to gain under 4 meV more in the first or 8 meV in the second, and that gain is counted. One that runs out of steps may have up to 50 meV left. The size correction (after Kumagai and Oba) uses a static permittivity of 9.1.", "Aligned by the mean electrostatic potential, HSE06's valence-band top lies 0.33 eV below r²SCAN's, and its conduction-band bottom 0.20 eV above r²SCAN's, whose gap is 1.95 eV with the supercell's settings. Unless it is said below, a deep level stays put while those edges move, so its depth changes by that edge's shift.", "With r²SCAN, VASP also relaxed the states that are stable or nearly so in a larger supercell, of 128 atoms whose images lie 16.1 Å apart, and corrected them likewise. That changed their energies by +0.07 eV at +2, +0.02 eV at +1, −0.04 eV at +1 with the electron trapped and +0.04 eV at 0. The results include those changes, while the structures, the relaxation that follows a capture and any other state's energy are the first cell's. Counting from the valence-band top, the first cell alone gave (+2/+1) at 1.84 eV; (+1/0) not settled. A still larger cell might move (+2/+1) by up to as much again, either way.", "At the level (+2/+1) the electron is localised on a single Hf (one with 4 Se neighbours). Its energy is taken from the orbital that it fills, in the distorted cell with that orbital empty, since r²SCAN would spread it out, and moves with the conduction-band bottom from r²SCAN to HSE06. The level (+1/0) isn't given: a further electron may well be held like the one before it, but this method can't show how deeply. It isn't known whether the defect can turn negative.", "At a charge of +2, it has 4 Se at 2.52 Å, where Mg had 4 Se at 2.53 Å. At a charge of +1 the defect has the localised electron. 75% of its orbital is on one Hf. The Hf's 4 bonds to Se, of 2.52 Å, lengthen by 0.04 Å.", "At a charge of 0 it or the atoms near it can rearrange, but the best such structure that was found misses being stable by 0.25 eV where it comes nearest: it has 4 Se at 2.52 to 2.78 Å and 1 Zn at 2.66 Å, where Mg had 4 Se at 2.53 Å, and lies 0.4 Å off the site, and one Zn atom has moved 1.4 Å towards the defect's site.", "These energies put the crystal 9 meV per atom above its competing phases of other formulas, which is within the functional's error, so it is taken as level with them, which narrows the chemical potentials' range or fixes them.", "At a charge of +1 the defect can capture a hole from the valence-band top, which frees 1.72 eV. The atoms then move, by 1.8 amu^½ Å in mass-weighted distance, and give 0.25 eV to phonons, so the emission peaks at 1.47 eV. Of that relaxation, 0.10 eV is the correction for the cell's size, mostly for the ions' polarisation beyond it. The motion and its forces are only those within the cell. By the forces that set off that motion, the phonons' mean energy is 25 meV, and so the Huang–Rhys factor is 9.9. That makes the band 0.19 eV wide at half its height in the cold, and 0.28 eV at 300 K. The two states' parabolas cross 2.2 eV up, which is the classical barrier to capture without light. Any error in HSE06's gap passes into these energies. Stiff modes rule the phonons' mean energy, so the Huang–Rhys factor is a lower bound. This isn't the light of a transition within Hf's own d or f shells, which wasn't calculated. In our tests in GaN, this method's emission peaks were 0.15 to 0.9 eV too low.", "These further numbers aren't settled. By r²SCAN's own states, at +2, +1, 0, −1 and −2, without the trapped one, (+1/0) lies 0.08 eV inside the conduction band.", "These numbers aren't settled, and are only for information. With the Fermi level at the valence-band top, the formation energy came out at 2.75 eV or less at a charge of 0 and 9.70 eV at −2. A bound isn't a run's energy, but that of the next charge with a weakly bound carrier added.", "With the Fermi level at the valence-band top, the formation energy is 5.70 eV at a charge of −1. By these runs that charge is never stable, and in a larger cell the defect may not keep it.", "With the Fermi level less than 0.72 eV above the valence-band top its energy is below zero, so it would form until it had pushed the Fermi level back.", "The functionals r²SCAN, HSE06 and DD-RSH-CAM agree that this defect can turn positive (a donor level), and that it is stable at a charge of +2, +1 and 0. A level counts here however deep it is, and needn't dope the crystal. Further charges may be stable in each. The one level that can be compared is (+2/+1): r²SCAN, HSE06 and DD-RSH-CAM put it 69%, 70% and 62% of the way up their gaps, and differ by 8% of the gap. Levels that aren't settled in r²SCAN, HSE06 or DD-RSH-CAM are left out of this comparison, and the functionals may differ more on those. These results aren't independent: each hybrid starts from r²SCAN's structures and spins and tries no other charge, and r²SCAN takes HSE06's band edges.", "Across a series of dopants on Mg's site in this crystal, r²SCAN and HSE06 agree on the trend of the levels that both give as values. Among 6 dopants, 12 pairs of those levels have the same charges and lie at least 5% of the gap apart in some functional, and both put 12 of these pairs in the same order. That leaves out any level that one of them doesn't settle, on which they may agree less. On whether a dopant can turn positive, negative, both or neither anywhere in the gap, they agree for 6 of the 6 whose stable charges both give. DD-RSH-CAM has too few of those levels to be compared."]}, "run_times": {"this_property": ["Our DFT code, r²SCAN single point (16 atoms, 3×3×3 k-mesh): 11 s on 4 vCPUs (AMD EPYC).", "Our DFT code, HSE06 single point with band energies (16 atoms, 3×3×3 k-mesh, bands at 1 k-point): 47 s on 16 vCPUs (AMD EPYC).", "Our DFT code, r²SCAN single point with band energies (16 atoms, 4×4×4 k-mesh, bands at 4 k-points): 15 s on 4 vCPUs (AMD EPYC).", "Our DFT code, r²SCAN DFPT Γ-point phonons, permittivity and Born charges with their ground state (16 atoms, 4×4×4 k-mesh, further k-points of its own for the field's response): 81 s on 16 vCPUs (AMD EPYC).", "pydefect, finite-size charge corrections, 28 runs: 2 to 5 s each on 4 vCPUs (AMD EPYC), summing to 76 s.", "Its runs, timed or not, include those on the perfect crystal, and any on an element, but not those behind its hull of competing phases."]}}